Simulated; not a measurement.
{"formula": "La2Rh3GaGe4", "space_group": "P-4m2", "property": "relaxed structure and formation energy", "method": {"name": "r²SCAN", "program": "dft", "known_error": "On alloys and other crystals with few anions or none in our tests, it missed measured formation enthalpies by 0.05 eV per atom and volumes by 1.5% on average. Its competing phases and elements may have used any of our builds. Put on one zero, their energies agreed within 0.13 meV per atom in nine of ten, but about one magnetic run in fifty ended in another state."}, "notes": ["A learned potential took the relaxation's first steps, and DFT finished it. No distortion of lower symmetry was looked for, except any that an order of spins or orbitals brings, so the crystal may be unstable against one.", "The hull is built from a list of measured and predicted phases of these elements, in the same method. Most of those were relaxed by a learned potential and then loosely by DFT, which in a few left the potential's cell as it was.", "In our tests the cohesive energies of 22 transition metals missed by 0.4 eV per atom on average, and a compound carries its elements' errors in proportion.", "The states at the Fermi level are averaged over about 0.1 eV.", "A label such as Rh1 counts that element's sites, in the structure's order.", "The formation energy is relative to double hcp La, fcc Rh, α-Ga and diamond Ge.", "Our list of phases has no other structure of this formula, so none was compared."], "structure": {"cell": {"a": 4.31, "c": 10.23}, "sites": [["La", "2g", 0, 0.5, 0.2563], ["Rh", "1a", 0, 0, 0], ["Rh", "2g", 0, 0.5, 0.6199], ["Ga", "1b", 0.5, 0.5, 0], ["Ge", "1c", 0.5, 0.5, 0.5], ["Ge", "1d", 0, 0, 0.5], ["Ge", "2g", 0, 0.5, 0.8594]], "relaxed_in": "r²SCAN", "before_relaxation": {"source": "a calculated one from the Alexandria database", "space_group": "P-4m2", "cell": {"a": 4.344, "c": 10.251}, "sites": [["La", "2g", 0, 0.5, 0.2563], ["Rh", "1a", 0, 0, 0], ["Rh", "2g", 0, 0.5, 0.6201], ["Ga", "1b", 0.5, 0.5, 0], ["Ge", "1c", 0.5, 0.5, 0.5], ["Ge", "1d", 0, 0, 0.5], ["Ge", "2g", 0, 0.5, 0.859]]}}, "values": {"formation_energy_eV_per_atom": -0.835, "energy_above_hull_meV_per_atom": 57, "cohesive_energy_eV_per_atom": 5.09, "band_gap_eV": 0.0, "states_at_fermi_level_per_eV_per_atom": 0.53, "unenhanced_sommerfeld_coefficient_mJ_per_K2_per_mol_of_atoms": 1.24, "density_g_per_cm3": 8.27, "volume_Å3_per_atom": 19.01, "magnetic_order": "none", "dimensions_of_bonding": 3, "is_polar": false, "nearest_neighbours_Å": {"Rh–Ge": 2.45, "Ga–Ge": 2.59, "La–Ge": 3.27}, "neighbours": {"La": "8 Ge (4 at 3.27 and 4 at 3.30 Å), 6 Rh (4 at 3.30 and 2 at 3.39 Å) and 2 Ga at 3.39 Å", "Rh1": "4 Ge at 2.59 Å, 4 Ga at 3.05 Å and 4 La at 3.39 Å", "Rh2": "5 Ge (1 at 2.45 and 4 at 2.48 Å) and 4 La at 3.30 Å", "Ga": "4 Ge at 2.59 Å, 4 Rh at 3.05 Å and 4 La at 3.39 Å", "Ge1 and Ge2": "4 Rh at 2.48 Å, 4 Ge at 3.05 Å and 4 La at 3.30 Å", "Ge3": "3 Rh (1 at 2.45 and 2 at 2.59 Å), 2 Ga at 2.59 Å and 4 La at 3.27 Å"}, "shortest_distances_of_other_pairs_Å": {"Rh–Rh": 3.91}, "lowest_mixture_of_other_formulas": [{"formula": "La2Rh3Ge5", "space_group": "Ibam", "share_of_atoms": 0.444, "formation_energy_eV_per_atom": -0.888, "structure_is_from": "the Materials Project"}, {"formula": "LaRh2Ge2", "space_group": "I4/mmm", "share_of_atoms": 0.222, "formation_energy_eV_per_atom": -0.967, "structure_is_from": "the Materials Project"}, {"formula": "LaRhGe2", "space_group": "Cmcm", "share_of_atoms": 0.178, "formation_energy_eV_per_atom": -0.931, "structure_is_from": "the Materials Project"}, {"formula": "La2Rh3Ga9", "space_group": "Cmcm", "share_of_atoms": 0.156, "formation_energy_eV_per_atom": -0.75, "structure_is_by_analogy": true}], "energy_above_that_mixture_meV_per_atom": 57}, "notes_on_the_results": {"notes": ["No lower state came from starting with parallel or opposed spins."]}, "run_times": {"relaxation_and_ground_state": ["The learned potential PET-MAD, first guess at the structure, which DFT may not use (10 atoms): 12 s on 4 vCPUs (AMD EPYC).", "r²SCAN single point, 9 runs (10 atoms): from 13 s (192 k-points, light settings) to 23 s (486 k-points) on 4 vCPUs (AMD EPYC), summing to 2.6 min.", "r²SCAN single point, 3 runs (20 atoms, spin-polarised, light settings): from 12 s (98 k-points) to 29 s (128 k-points) on 16 vCPUs (AMD EPYC), summing to 54 s.", "r²SCAN relaxation (10 atoms, 196 k-points, 5 steps): 29 s on 4 vCPUs (AMD EPYC).", "r²SCAN single point with band energies (10 atoms, 256 k-points, bands at 126 k-points): 14 s on 16 vCPUs (AMD EPYC).", "Together these used 31 vCPU-minutes."]}}